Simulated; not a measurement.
{"material": "amorphous SiO₂/largely crystalline HfO₂ with an oxide layer of 75% Sc and 25% Gd", "family": "dipole layers between amorphous silica and largely crystalline hafnia", "design": {"dopant": "Sc", "codopant": "Gd", "share": 25}, "added_cations_1e14_per_cm2": {"Gd": 1.81, "Sc": 5.44}, "method": "Learned potentials made this structure. NEP89 quenched the two films, and PET-MAD relaxed them, and then, with every mass set to 25 u, melted the middle of the stack at 5000 K, held it at 3200 K for 4.5 ps, cooled it to 1400 K in 9 ps and then to 100 K, and relaxed it. r²SCAN in VASP at 420 eV (PAW, Γ point, dipole correction) then relaxed it for up to 12 steps, towards 0.12 eV/Å. Atoms tagged 0 stayed where the potentials put them, and those tagged 2 moved as one body. A threshold shift is the vacuum step of a blank, which is the same stack with a layer of HfO₂, less this stack's. The learned potential is poor for open 4f shells, so it melted Y in place of Gd, and only the DFT relaxation tells the two apart. There Gd is trivalent, with its 4f electrons held in the core, so their levels are left out of the gap. Our DFT code has no PAW file of Eu, Gd or Yb with 4f in the core, so VASP calculated these cells. The undoped ones are our DFT code's.", "check_against_measurements": "This method missed its check: for six elements, differences between mean shifts were 0.32 V off, where 0.25 was allowed and predicting no change gives 0.44. That supports a large change's direction, and not its size. The other quantities are unchecked. Measured with Gd alone, in other stacks: about −0.35 V from a cap of unknown dose, though +0.11 V without the gate's silicon overlayer (Caraveo-Frescas et al., Applied Physics Letters, 2012). Measured with Sc alone, in other stacks: −0.05 V for a whole film of its oxide, with fixed charge taken out (Adachi et al., ECS Transactions 11(4), 157, 2007).", "limits": "There is no silicon channel, gate metal or fixed charge, and the layer was put at the interface by hand. The potentials have no explicit long-range electrostatics. PET-MAD's energies favour large dipoles more than r²SCAN's do, so it probably exaggerates differences between layers. The slab's free faces can set its gap. The melt's height is fixed by an assumed volume for each oxide, which the added thickness mostly repeats.", "note": "This is one small glass. Its step scatters from glass to glass by 0.6 to 1.2 V, depending on the layer, so only the mean of many is a prediction. A state's shares are of its weight inside VASP's PAW spheres, and another division would give other shares.", "zero_of_the_shifts": "The blank only adds HfO₂ to HfO₂, which should shift nothing, yet its vacuum step lies 0.26 ± 0.05 V from that of the stack with no layer, for an unknown cause. So the zero of these shifts is unsure by about that much, and those from the blank were mostly more negative than the measured ones.", "threshold_shift_of_all_cells_V": {"mean": -0.302, "standard_error": 0.073, "cells": 128, "mean_from_the_stack_with_no_layer": -0.037}, "r2SCAN": {"vacuum_step_hafnia_less_silica_eV": -2.096, "slab_gap_eV": 4.278, "highest_filled_state_shares": {"Si": 0.0, "O": 0.94, "Hf": 0.04, "Sc": 0.01, "Gd": 0.0}, "lowest_empty_state_shares": {"Si": 0.0, "O": 0.15, "Hf": 0.85, "Sc": 0.0, "Gd": 0.0}, "threshold_shift_V": 0.164, "largest_force_left_eV_per_angstrom": 1.126, "dopants": {"Gd": {"effective_coordination_number": 5.83, "oxygen_bond_angstrom": 2.307, "share_of_its_oxygens_on_Si": 0.38, "share_of_its_oxygens_on_Hf": 0.54}, "Sc": {"effective_coordination_number": 4.66, "oxygen_bond_angstrom": 2.064, "share_of_its_oxygens_on_Si": 0.42, "share_of_its_oxygens_on_Hf": 0.62}}, "Si_O_Si_bridges": 41, "oxygens_on_one_Si": 14, "O_O_bonds": 0}, "structure_from_the_learned_potentials": {"cell_angstrom": [10.5, 10.5, 29.0], "elements": "Si O O O O Si Si O O O Si O Si O O Si Si O Si Si O O O O O O O Si O O Si O O O O O O O Si O Si Si O O Si O Si O O O O Si O O O O Si O O O Si O O Si O O Si O O Si Si Si O Hf Hf O O O O O O O O Hf O Hf O O O O O Hf O Hf O Hf O O O O O Hf Hf O O Hf Hf O O O O O Hf Hf O O O O Hf Hf O O O O Hf Hf O O O O Hf Hf O O Hf Hf O Hf Hf O O O Hf O Sc Sc O O O O Sc Gd O O Sc O O O Sc O Gd O O Sc", "tags": "00000101101101110010101010110010110000110110010101101101111000011010010022122212111111222121212112212111221211122211112212211211122222211221221111111111111111111111", "positions_angstrom": [[2.89, 8.423, 5.848], [7.888, 6.806, 6.197], [8.286, 2.009, 7.175], [9.665, 8.575, 5.7], [4.387, 8.602, 5.273], [8.082, 0.192, 13.418], [6.776, 9.222, 8.73], [4.276, 3.774, 9.636], [0.286, 2.78, 10.908], [8.072, 8.752, 7.866], [0.32, 9.585, 16.172], [9.771, 5.064, 10.73], [1.938, 3.24, 6.916], [6.987, 10.417, 9.731], [8.626, 7.112, 13.724], [8.706, 6.016, 10.0], [1.843, 8.073, 8.39], [3.144, 2.26, 6.436], [8.406, 7.905, 12.306], [1.388, 6.0, 6.39], [6.086, 2.169, 10.588], [4.971, 0.527, 5.683], [0.74, 0.32, 10.982], [1.742, 9.541, 5.491], [7.144, 5.776, 10.436], [8.966, 5.626, 8.385], [9.044, 7.438, 10.851], [0.523, 4.294, 11.322], [0.643, 9.047, 7.848], [0.4, 2.81, 6.611], [10.247, 1.398, 10.296], [2.182, 4.626, 6.153], [1.991, 1.402, 13.141], [0.671, 4.568, 12.921], [7.006, 9.18, 5.438], [5.868, 2.868, 6.128], [1.496, 6.551, 7.922], [10.315, 5.756, 6.093], [2.207, 0.724, 11.635], [6.218, 7.971, 9.544], [8.16, 8.385, 6.272], [7.165, 1.024, 10.871], [8.713, 1.41, 10.748], [10.125, 0.452, 6.221], [8.85, 5.644, 6.761], [2.799, 1.917, 10.642], [0.329, 9.528, 6.311], [2.018, 8.096, 9.944], [4.987, 1.571, 8.187], [2.075, 6.88, 13.032], [3.097, 9.915, 11.886], [9.874, 1.693, 7.192], [1.708, 9.405, 15.286], [6.891, 0.605, 12.397], [2.157, 7.042, 5.413], [6.792, 7.833, 12.103], [6.111, 7.023, 10.84], [2.042, 4.582, 10.8], [8.835, 9.43, 12.706], [5.635, 9.435, 7.603], [4.702, 1.822, 6.594], [6.578, 3.609, 8.489], [3.113, 8.473, 7.466], [1.933, 5.397, 13.609], [7.296, 10.275, 14.813], [1.97, 3.516, 8.5], [2.741, 3.393, 9.926], [10.328, 1.296, 8.677], [8.047, 4.34, 6.297], [5.45, 2.756, 9.244], [7.188, 3.207, 7.019], [5.518, 9.542, 5.99], [3.518, 2.116, 21.899], [0.018, 0.646, 23.292], [3.3, 4.78, 15.927], [7.014, 2.116, 21.904], [5.263, 4.603, 23.669], [5.269, 7.045, 23.72], [5.27, 9.269, 19.856], [5.27, 9.853, 23.665], [2.99, 4.142, 17.875], [7.273, 8.785, 17.669], [6.693, 6.545, 19.022], [3.43, 10.115, 19.422], [3.829, 6.634, 19.038], [0.027, 4.733, 19.448], [0.015, 4.644, 21.712], [0.012, 7.367, 21.907], [0.023, 9.895, 21.708], [8.818, 8.624, 19.94], [1.77, 9.85, 23.663], [1.942, 7.312, 18.28], [3.515, 4.645, 21.714], [3.443, 4.842, 19.693], [0.016, 2.119, 21.906], [7.092, 4.785, 19.703], [1.818, 8.678, 19.989], [3.516, 7.365, 21.909], [8.764, 4.604, 23.668], [1.598, 5.94, 19.761], [7.02, 7.363, 21.901], [6.981, 4.26, 16.011], [0.068, 9.863, 19.619], [1.446, 0.736, 19.357], [1.77, 1.792, 23.716], [3.519, 0.646, 23.29], [2.342, 0.967, 14.986], [8.762, 7.048, 23.727], [1.354, 5.37, 15.182], [3.393, 8.959, 17.765], [8.925, 5.829, 19.756], [3.522, 9.89, 21.709], [7.016, 5.897, 23.296], [8.764, 3.234, 22.194], [8.699, 3.343, 20.057], [9.603, 8.653, 15.711], [5.243, 5.306, 16.317], [10.439, 3.128, 18.024], [7.015, 0.648, 23.295], [8.766, 8.483, 22.192], [5.249, 3.899, 20.035], [1.764, 4.6, 23.668], [8.77, 9.856, 23.66], [7.856, 6.456, 16.432], [1.997, 2.347, 18.157], [1.765, 8.481, 22.192], [8.997, 0.574, 19.327], [1.805, 3.406, 20.011], [0.547, 9.056, 17.742], [5.264, 1.797, 23.722], [5.265, 3.236, 22.194], [5.269, 8.482, 22.193], [1.76, 7.042, 23.722], [7.017, 9.893, 21.711], [0.011, 5.896, 23.297], [7.139, 9.884, 19.33], [6.722, 0.993, 18.198], [1.767, 3.234, 22.192], [3.513, 5.895, 23.299], [0.064, 6.317, 17.755], [8.764, 1.796, 23.721], [7.017, 4.641, 21.713], [8.521, 2.207, 18.289], [3.681, 1.28, 18.419], [6.145, 1.0, 16.1], [9.712, 2.44, 15.149], [0.364, 0.745, 16.091], [5.797, 2.775, 15.504], [8.232, 1.992, 16.32], [9.136, 1.369, 13.702], [8.585, 7.185, 18.306], [5.33, 7.228, 17.565], [8.805, 4.264, 15.081], [4.125, 0.244, 15.451], [3.614, 8.742, 15.702], [3.0, 6.791, 16.535], [3.336, 4.638, 13.929], [7.342, 3.892, 17.915], [3.013, 7.916, 11.558], [2.26, 2.652, 16.037], [9.836, 6.196, 15.329], [4.597, 6.78, 11.216], [5.492, 8.189, 15.579], [7.497, 8.288, 15.387]]}, "structure_after_r2SCAN": {"cell_angstrom": [10.5, 10.5, 29.0], "elements": "Si O O O O Si Si O O O Si O Si O O Si Si O Si Si O O O O O O O Si O O Si O O O O O O O Si O Si Si O O Si O Si O O O O Si O O O O Si O O O Si O O Si O O Si O O Si Si Si O Hf Hf O O O O O O O O Hf O Hf O O O O O Hf O Hf O Hf O O O O O Hf Hf O O Hf Hf O O O O O Hf Hf O O O O Hf Hf O O O O Hf Hf O O O O Hf Hf O O Hf Hf O Hf Hf O O O Hf O Sc Sc O O O O Sc Gd O O Sc O O O Sc O Gd O O Sc", "tags": "00000101101101110010101010110010110000110110010101101101111000011010010022122212111111222121212112212111221211122211112212211211122222211221221111111111111111111111", "positions_angstrom": [[2.89, 8.423, 5.848], [7.888, 6.806, 6.197], [8.286, 2.009, 7.175], [9.665, 8.575, 5.7], [4.387, 8.602, 5.273], [8.47, 0.196, 13.29], [6.776, 9.222, 8.73], [4.317, 3.803, 9.612], [0.33, 2.841, 10.787], [8.072, 8.752, 7.866], [1.37, 9.083, 15.722], [9.818, 5.161, 10.822], [1.938, 3.24, 6.916], [7.004, 10.386, 9.766], [9.215, 7.002, 13.304], [8.743, 6.031, 9.962], [1.843, 8.073, 8.39], [3.144, 2.26, 6.436], [8.711, 7.915, 12.078], [1.388, 6.0, 6.39], [6.003, 2.1, 10.622], [4.971, 0.527, 5.683], [0.695, 0.385, 10.965], [1.742, 9.541, 5.491], [7.2, 5.818, 10.495], [8.966, 5.626, 8.385], [9.155, 7.526, 10.538], [0.608, 4.336, 11.217], [0.643, 9.047, 7.848], [0.4, 2.81, 6.611], [10.193, 1.463, 10.262], [2.182, 4.626, 6.153], [1.86, 1.649, 13.129], [1.052, 4.319, 12.816], [7.006, 9.18, 5.438], [5.868, 2.868, 6.128], [1.496, 6.551, 7.922], [10.315, 5.756, 6.093], [2.064, 0.921, 11.67], [6.21, 7.966, 9.549], [8.16, 8.385, 6.272], [7.173, 1.028, 10.876], [8.637, 1.625, 10.575], [10.125, 0.452, 6.221], [8.85, 5.644, 6.761], [2.815, 1.965, 10.647], [0.329, 9.528, 6.311], [2.119, 8.148, 9.961], [4.987, 1.571, 8.187], [2.224, 6.555, 13.004], [2.952, 10.153, 12.289], [9.874, 1.693, 7.192], [2.66, 8.81, 14.73], [7.129, 0.58, 12.424], [2.157, 7.042, 5.413], [7.083, 7.897, 12.069], [6.227, 7.116, 10.916], [2.11, 4.682, 10.674], [9.147, 9.403, 12.529], [5.635, 9.435, 7.603], [4.702, 1.822, 6.594], [6.578, 3.609, 8.489], [3.113, 8.473, 7.466], [2.535, 4.963, 13.367], [8.007, 10.194, 14.771], [1.97, 3.516, 8.5], [2.79, 3.424, 9.879], [10.328, 1.296, 8.677], [8.047, 4.34, 6.297], [5.467, 2.738, 9.251], [7.188, 3.207, 7.019], [5.518, 9.542, 5.99], [4.787, 1.651, 21.333], [1.287, 0.181, 22.726], [4.381, 4.21, 15.341], [8.283, 1.651, 21.337], [6.532, 4.138, 23.103], [6.538, 6.579, 23.154], [6.52, 8.885, 19.284], [6.539, 9.388, 23.099], [4.224, 3.575, 17.276], [8.435, 8.379, 17.207], [7.886, 6.14, 18.62], [4.668, 9.58, 18.821], [5.026, 6.051, 18.446], [1.248, 4.274, 18.915], [1.284, 4.179, 21.146], [1.281, 6.902, 21.34], [1.292, 9.43, 21.142], [10.078, 8.222, 19.435], [3.04, 9.385, 23.097], [3.128, 6.741, 17.788], [4.784, 4.179, 21.147], [4.689, 4.258, 19.116], [1.285, 1.653, 21.34], [8.325, 4.349, 19.168], [3.064, 8.187, 19.445], [4.785, 6.9, 21.343], [10.033, 4.138, 23.101], [2.875, 5.386, 19.277], [8.289, 6.898, 21.334], [7.995, 3.674, 15.491], [1.322, 9.419, 19.069], [2.808, 0.213, 18.749], [3.039, 1.327, 23.149], [4.788, 0.181, 22.724], [3.09, 0.377, 14.32], [10.031, 6.583, 23.161], [2.149, 4.593, 14.926], [4.552, 8.38, 17.232], [10.137, 5.355, 19.27], [4.791, 9.425, 21.142], [8.285, 5.432, 22.73], [10.033, 2.768, 21.628], [9.95, 2.881, 19.493], [10.579, 8.255, 15.292], [6.287, 4.82, 15.635], [11.764, 2.663, 17.566], [8.284, 0.183, 22.728], [10.035, 8.018, 21.625], [6.501, 3.376, 19.513], [3.033, 4.135, 23.102], [10.039, 9.391, 23.094], [8.903, 6.096, 16.028], [3.188, 1.839, 17.53], [3.034, 8.016, 21.625], [10.336, 0.109, 18.556], [3.118, 2.865, 19.462], [1.704, 8.524, 17.244], [6.533, 1.331, 23.156], [6.534, 2.77, 21.628], [6.538, 8.016, 21.627], [3.029, 6.577, 23.155], [8.286, 9.428, 21.145], [1.28, 5.431, 22.731], [8.408, 9.506, 18.802], [7.97, 0.623, 17.736], [3.036, 2.769, 21.626], [4.782, 5.43, 22.733], [1.255, 5.848, 17.385], [10.033, 1.331, 23.155], [8.286, 4.176, 21.146], [9.738, 1.827, 17.655], [5.03, 0.661, 17.632], [6.425, 0.54, 16.051], [10.765, 2.479, 14.151], [1.429, 0.228, 15.599], [6.6, 2.259, 15.291], [9.601, 2.059, 15.749], [9.602, 1.323, 13.184], [9.785, 6.737, 17.836], [6.546, 6.623, 16.995], [9.449, 4.082, 14.194], [4.895, -0.304, 14.851], [4.616, 8.186, 15.189], [4.016, 6.204, 15.944], [4.047, 4.386, 13.304], [8.457, 3.485, 17.412], [2.961, 7.936, 11.674], [3.49, 2.006, 15.472], [10.664, 5.892, 14.644], [4.71, 7.072, 11.477], [6.521, 7.822, 15.123], [8.488, 8.164, 15.075]]}, "run_times": ["melt and quench of 2 cells with the learned potential PET-MAD, 64 runs (164 atoms): 2,049 to 6,253 s each on 4 vCPUs (AMD EPYC, Intel Xeon).", "r²SCAN relaxation in VASP, 128 runs (164 atoms): 1,185 to 4,456 s each on 16 vCPUs (AMD EPYC, Intel Xeon).", "HSE06 single point in VASP, 4 runs (164 atoms): 1,251 to 1,996 s each on 16 vCPUs (AMD EPYC, Intel Xeon)."]}